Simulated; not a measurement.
{"formula": "YbS", "space_group": "Fm-3m", "property": "relaxed structure and ground state", "method": {"name": "vdW-DF3-opt2", "program": "VASP 6.6.1", "in_general": "The crystal is relaxed with density functional theory in VASP, a plane-wave PAW code, using vdW-DF3-opt2, a nonlocal van der Waals functional, with spin. DFT starts from a learned potential's guess (PET-MAD or PET-OMat) where that lies near the starting structure, and from the starting structure too where the guess goes far. A few collinear magnetic orders are tried wherever a moment survives, and the relaxation keeps the starting symmetry unless such an order lowers it. All this is at 0 K, for perfectly ordered crystals, without zero-point energy, spin–orbit coupling or a Hubbard U. VASP gives the energies, forces and stresses, and our own optimiser moves the atoms and the cell, with the stress corrected for the finite cutoff."}, "caution": "Some of these results are doubtful; see the notes after them.", "values": {"volume_Å3_per_atom": 20.97, "density_g_per_cm3": 8.12, "formation_energy_eV_per_atom": -2.257, "band_gap_eV": 0.0, "magnetic_order": "none"}, "structure": {"cell": {"a": 5.515}, "sites": [["Yb", "4a", 0, 0, 0], ["S", "4b", 0.5, 0.5, 0.5]], "relaxed_in": "vdW-DF3-opt2", "starting_structure": "a measured one from the Crystallography Open Database", "before_relaxation": {"space_group": "Fm-3m", "cell": {"a": 5.677}, "sites": [["Yb", "4a", 0, 0, 0], ["S", "4b", 0.5, 0.5, 0.5]]}}, "measured": ["Measured at an unlisted temperature: a = 5.677 Å (Valence Instab. Relat. Narrow-Band Phenom., Proc. Int. Conf., page 61, 1977; COD 1538573). The relaxed volume is 8.3% smaller."], "notes_on_the_results": {"notes": ["Relaxed YbS: space group Fm-3m, 2 atoms in the primitive cell, 20.97 Å³ per atom, 8.12 g/cm³", "Neighbours: Yb has 6 S at 2.76 Å [YbS₆ octahedron]. S has 6 Yb at 2.76 Å. The shortest Yb–Yb distance is 3.90 Å.", "Formation energy: −2.257 eV per atom, from fcc Yb (space group Fm-3m) and orthorhombic S₈ (space group Fddd).", "Magnetism: no moments. No lower state came from starting with parallel spins.", "Band gap (vdW-DF3-opt2): none, as the valence and conduction bands overlap, by at least 0.16 eV. The density of states at the Fermi level, averaged over about 0.1 eV, is 0.55 per eV per atom. But vdW-DF3-opt2 puts ytterbium's filled 4f states too high, which often closes a gap. The electrons here nearly fill whole bands, so the real crystal may well be a semiconductor."], "on_the_method": {"caveats": ["The density of states at the Fermi level, averaged over about 0.1 eV, is 0.55 per eV per atom. But vdW-DF3-opt2 puts ytterbium's filled 4f states too high, which often closes a gap."]}}, "run_times": {"this_calculation": ["VASP, vdW-DF3-opt2 single point, 3 runs (2 atoms, light settings): from 16 s (5×5×5 k-mesh, spin-polarised) to 25 s (1,024 k-points, spin-polarised) on 16 vCPUs, summing to 58 s.", "The learned potential PET-OMat, finite-difference Hessian to precondition DFT's relaxation, 2 runs (2 atoms): 9 to 10 s each on 4 vCPUs (AMD EPYC).", "VASP, vdW-DF3-opt2 relaxation, 2 runs (2 atoms): 66 s (14×14×14 k-mesh, 3 steps) and 1.7 min (1,024 k-points, 5 steps) on 16 vCPUs (AMD EPYC).", "VASP, vdW-DF3-opt2 single point with band energies (2 atoms, 1,024 k-points, bands at 108 k-points): 41 s on 16 vCPUs (Intel Xeon).", "Together these used 72 vCPU-minutes."]}}